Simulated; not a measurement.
{"property": "XPS core-level shifts at a defect", "host": "β-Si₃N₄", "formula": "Si3N4", "space_group": "P6_3/m", "defect": "O on a site of N next to P on a site of Si", "symbol": "O_N–P_Si(-2)", "charge": -2, "series": ["Core-level shifts of P in β-Si₃N₄", "Core-level shifts of O in β-Si₃N₄", "Core-level shifts of the host's atoms around a guest on a site of N next to P on a site of Si in β-Si₃N₄"], "method": "Every value is calculated by DFT, and not measured, in the plane-wave PAW program VASP 6.6.1. The cell has 168 sites, on a lattice from r²SCAN in our DFT code, with one mean-value k-point, a cutoff of 410 eV and the PAW files N, O, P_GW and Si_GW. The start is the lowest state of this charge in an earlier search of many sites, shapes and spins, in r²SCAN and HSE06. Its relaxation is in the meta-GGA r²SCAN, as a closed shell. That state's bonds, charges and core levels are used to choose at most three atoms, within 5.5 Å of the defect. On that structure, r²SCAN, the screened hybrid HSE06 and the GGA PBEsol give each one's binding energy as the difference of two total energies (ΔSCF), without and with a whole core hole. Its electron leaves the cell, the valence electrons relax, and the atoms and the other core electrons are held. The hole has no spin, and there is no spin–orbit coupling. Such an energy holds a constant of the PAW file, so only its shift is given, from a reference in the same supercell. Our own code aligns each cell with the perfect one by its far atoms' core levels, and takes out the potential of a charged defect's images, as Kumagai and Oba's point charges (Phys. Rev. B 89, 195205) in the crystal's calculated static permittivity. Bader charges are from critic2, with the smooth valence density summed in the whole density's basins, so they can differ from all-electron ones. The warm-ups start from neutral atoms' density, which in a charged cell draws a harmless warning from VASP's mixer (BRMIX).", "definitions": "A positive shift is to a higher binding energy. It's that between two peaks of one sample, with one Fermi level, in the limit of few defects. A defect that moves the Fermi level also moves all the peaks together, which isn't counted. A charged defect's own potential is counted, with no screening by free carriers or by a nearby defect of the other sign. The initial-state part is from the Kohn–Sham core level in the ground state, and the screening part is the rest, which is negative where the electrons screen the hole better than at the reference. The final state is the one that an SCF with a closed shell reached, and there are no satellites, widths or intensities. Few atoms lie beside a dilute defect, so a shift doesn't show that its peak could be seen. A small v is a vacancy.", "lab_check": "This method missed its lab check, whose mark was a mean miss of 25%. On 36 shifts of a host's atom with one or two known bonds changed, r²SCAN's mean miss was 0.63 eV, or 56% of the measured shifts' mean size (59% in HSE06 and 52% in PBEsol). Of the 34 that were measured at 0.3 eV or more, it gave 33 the right sign and 1 almost no shift, but it gave the smaller shift of Si–H in silicon the wrong sign. All are lines of O, C, Si, Ge or As, so no metal's line was checked, and none was measured at a lone defect in a bulk crystal. They are of the same bond at a surface, at an interface or in a film, where its strain, screening and charge differ. Our shift was too large in 13 of the 14 where our defect was charged (mostly O–H), and too small in 15 of the 22 where it was neutral. On 6 shifts between two forms of a guest, mostly in heavily doped or implanted samples, r²SCAN's mean miss was 2.55 eV (89%), with every sign right. Most of that miss is from two shifts in SiO₂ between forms of opposite charge, which it made about 2.5 times too large.", "known_error": "In our tests in r²SCAN, a cell about twice as large moved 35 shifts at 16 charged defects by a mean 0.02 eV (1.5% of their mean size) and at most 0.08, and 12 shifts at 6 neutral ones by a mean 0.04 eV (6%) and at most 0.15, at a deep defect in silicon. A cutoff of 600 eV with harder PAW files for the light elements moved 20 shifts by a mean 0.01 eV (0.7%). Like atoms' core levels in the perfect cells differ by up to 0.04 eV, and mostly by under 0.01, so a shift of under 0.1 eV means little. Searching 61 defects again, with three times the random moves, found a lower state at 7 of their 183 stable charges (4%).", "notes": ["In our tests on a few gas molecules, the frozen core of this PAW file for P made P 2p shifts about 8% larger than all-electron ΔSCF's in PySCF.", "In our tests on a few gas molecules, the frozen core of this PAW file for Si made Si 2p shifts about 10% larger than all-electron ΔSCF's in PySCF with bonds to F or Cl, and about 20% with bonds to O."], "lines": [{"line": "P 2p", "atom": "P1", "which": "the defect's own P", "neighbours_in_r²SCAN": "2 N at 1.79 to 1.80 Å and 1 Si at 2.22 Å", "Bader_charge_in_r²SCAN_e": 0.62, "against": "the line of P_Si(+1) in the same crystal", "shift_eV": {"r²SCAN": -6.56, "HSE06": -6.62, "PBEsol": -6.13}, "agreement_between_methods": "The three methods agree on the sign. They span 0.49 eV, or 8% of their mean size.", "parts_in_r²SCAN_eV": {"initial_state": -6.27, "screening": -0.29}, "alignment_and_images_included_in_r²SCAN_eV": -1.26, "reference_sites_in_r²SCAN": [{"neighbours": "4 N at 1.65 to 1.66 Å", "Bader_charge_e": 3.45}]}, {"line": "O 1s", "atom": "O2", "which": "the defect's own O", "neighbours_in_r²SCAN": "2 Si at 1.63 Å", "Bader_charge_in_r²SCAN_e": -1.63, "against": "the line of O_N(+1) in the same crystal", "shift_eV": {"r²SCAN": -3.37, "HSE06": -3.41, "PBEsol": -3.25}, "agreement_between_methods": "The three methods agree on the sign. They span 0.16 eV, or 5% of their mean size.", "parts_in_r²SCAN_eV": {"initial_state": -3.74, "screening": 0.37}, "alignment_and_images_included_in_r²SCAN_eV": -1.26, "reference_sites_in_r²SCAN": [{"neighbours": "3 Si at 1.80 Å", "Bader_charge_e": -1.69}]}, {"line": "Si 2p", "atom": "Si3", "which": "the Si whose bonds the defect changes most, or one of several such, which is on or near a site of its own, 1.6 Å from the nearest part of the defect", "neighbours_in_r²SCAN": "1 O at 1.63 Å and 3 N at 1.73 to 1.75 Å", "Bader_charge_in_r²SCAN_e": 3.12, "against": "the line of Si in the perfect crystal", "shift_eV": {"r²SCAN": -0.49, "HSE06": -0.5, "PBEsol": -0.51}, "agreement_between_methods": "The three methods agree on the sign. They span 0.02 eV, or 4% of their mean size.", "parts_in_r²SCAN_eV": {"initial_state": -0.61, "screening": 0.12}, "alignment_and_images_included_in_r²SCAN_eV": -0.81, "reference_sites_in_r²SCAN": [{"neighbours": "4 N at 1.73 to 1.74 Å", "Bader_charge_e": 3.08}]}], "structure_in_r²SCAN": {"shape": "One P lies between the sites, with 2 N at 1.79 to 1.80 Å and 1 Si at 2.22 Å. One O lies on a 3-fold site of N, with 2 Si at 1.63 Å. A 4-fold site of Si is empty, 1.81 Å from the P and 1.95 Å from the O. Those two atoms are 3.66 Å apart. The site of N that holds O is of kind 2 of 2, which has 3 Si at 1.73 Å in the perfect crystal.", "largest_force_eV_per_Å": 0.02, "triplet_above_the_closed_shell_at_this_structure_and_k_point_eV": 2.63, "nearest_and_most_shifted_atoms": {"columns": "atom, x, y and z (Å from the defect's middle), Bader charge (e), and initial-state shift (eV; N 1s, O 1s, P 2p and Si 2p) from its own site in the perfect crystal, or for one of the defect's own atoms from its reference", "rows": ["P1 1.457 1.015 -0.360 +0.62 -6.27", "O2 -1.628 -0.886 0.176 -1.63 -3.74", "Si3 -2.821 0.225 0.185 +3.12 -0.61", "Si4 -1.642 -2.517 0.188 +3.12 -0.61", "N5 1.128 -0.466 -1.308 -2.20 -1.07", "N6 -0.128 1.638 0.226 -2.17 -1.43", "N7 1.023 -0.783 1.775 -2.20 -3.29", "Si8 0.070 2.491 -1.280 +3.02 -1.53", "N9 -4.262 -0.760 0.185 -2.32 -0.82", "N10 -2.441 -3.034 -1.273 -2.32 -0.69", "N11 -2.444 -3.028 1.640 -2.32 -0.73", "Si12 2.622 -1.319 -1.255 +3.08 -1.00", "N13 -2.840 1.169 -1.263 -2.31 -0.81", "N14 -2.843 1.172 1.636 -2.31 -0.75", "N15 -0.066 -3.218 0.182 -2.31 -0.81", "Si16 0.206 -0.164 3.035 +3.08 -1.84", "N17 1.284 3.789 -1.289 -2.31 -1.17", "Si18 -0.060 2.528 1.657 +3.08 -1.27", "N19 -0.115 1.600 -2.799 -2.31 -1.22", "Si20 2.562 -1.308 1.662 +3.07 -1.82"]}, "references": {"O_N(+1)": "One O lies on a 3-fold site of N, with 3 Si at 1.80 Å. The site of N that holds O is of kind 2 of 2, which has 3 Si at 1.73 Å in the perfect crystal.", "P_Si(+1)": "One P lies on a 4-fold site of Si, with 4 N at 1.65 to 1.66 Å."}, "primitive_cell_Å": ["0.0000 0.0000 -2.9061", "3.8027 -6.5865 0.0000", "-7.6055 0.0000 0.0000"], "supercell_matrix": [[0, 2, 1], [0, 1, -1], [-4, -1, 0]], "nearest_image_Å": 13.2}, "run_times": ["r²SCAN relaxation in VASP, with core levels and a triplet's single point, 3 runs (168 atoms): 621 to 898 s each on 16 vCPUs (AMD EPYC).", "r²SCAN relaxation of the perfect cell in VASP, with core levels and Bader charges (168 atoms): 447 s on 16 vCPUs (AMD EPYC).", "r²SCAN single point in VASP, and its Bader charges in critic2, 4 runs (168 atoms): 195 to 279 s each on 16 vCPUs (AMD EPYC, Intel Xeon).", "r²SCAN single points without a core hole and with each, in VASP, from a semilocal warm-up, 5 runs (168 atoms): 317 to 1,064 s each on 16 vCPUs (AMD EPYC, Intel Xeon).", "HSE06 single point without a core hole, in VASP, from a semilocal warm-up, 4 runs (168 atoms): 534 to 1,354 s each on 16 vCPUs (AMD EPYC, Intel Xeon).", "HSE06 single point with a core hole, in VASP, from a semilocal warm-up, 8 runs (168 atoms): 676 to 1,192 s each on 16 vCPUs (AMD EPYC, Intel Xeon).", "PBEsol single points without a core hole and with each, in VASP, from a semilocal warm-up, 5 runs (168 atoms): 148 to 361 s each on 16 vCPUs (AMD EPYC, Intel Xeon).", "PBEsol single point without a core hole, in VASP, from a semilocal warm-up (168 atoms): 168 s on 16 vCPUs (AMD EPYC)."]}